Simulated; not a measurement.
{"formula": "CaB4S7", "space_group": "Pmn2_1", "property": "point defect", "of": {"defect": "Cl on S's site", "site": ["S", "4b", 0.1232, 0.3328, 0.4668]}, "method": {"name": "HSE06 supercell at one k-point, with the atoms held where r²SCAN left them after a search in PBEsol, and corrected for its size", "program": "VASP 6.6.1, with our DFT code for the band gap and the permittivities, and pydefect 0.10.1 for the correction"}, "notes": ["Only the nearest neighbours are listed, so longer bonds may be left out.", "The remaining notes are on the crystal's structure and ground state.", "The gap in r²SCAN is typically 20 to 30% too narrow, by our tests."], "caution": "Some of these results are doubtful; see the notes after them.", "values": {"host_band_gap_eV": 3.77, "stable_charges": [1, 0, -1], "transition_levels": [{"charges": "+1/0", "above_valence_band_eV": 2.75, "below_conduction_band_eV": 1.02}, {"charges": "0/-1", "above_valence_band_eV": 2.96, "below_conduction_band_eV": 0.81}]}, "structure": {"cell": {"a": 13.165, "b": 5.469, "c": 5.27}, "sites": [["Ca", "2a", 0, 0.1569, 0], ["B", "4b", 0.1228, 0.6694, 0.3721], ["B", "4b", 0.2475, 0.1744, 0.389], ["S", "2a", 0, 0.8238, 0.4878], ["S", "4b", 0.1232, 0.3328, 0.4668], ["S", "4b", 0.1255, 0.7124, 1.0106], ["S", "4b", 0.2402, 0.8385, 0.5111]], "relaxed_in": "r²SCAN", "starting_structure": "a calculated one from the Alexandria database"}, "ground_state": {"method": "r²SCAN", "program": "our DFT code", "energy_above_hull_meV_per_atom": 43, "magnetic_order": "none"}, "notes_on_the_results": {"notes": ["Charges from +1 to −1 were calculated, in a supercell of 96 atoms whose images lie 10.9 Å apart. There, at one mean-value k-point, away from Γ, VASP relaxed 15 defect structures with PBEsol, and then, with r²SCAN, the best at each charge that the defect held. A relaxation stops, often at its first step in the second functional, once it is predicted to gain under 4 meV more in the first or 8 meV in the second, and that gain is counted. One that runs out of steps may have up to 50 meV left. The size correction (after Kumagai and Oba) uses a static permittivity of 11.1 to 17.9 by axis. Of three sites it is on the one that is lowest at a charge of +1, by 0.03 and 0.69 eV in PBEsol. Its other charges were started only there, and on another site its levels may differ. Of the four sites that S has, only three were calculated.", "VASP then ran HSE06 on three of the defect's structures and on the perfect cell, with the atoms held. Those are the states that were stable in r²SCAN or might become so, and the hybrid hasn't tested any other charge. The valence-band top is the perfect cell's highest level, moved by r²SCAN's step from its k-point to the true top, and the gap of 3.8 eV is HSE06's by our DFT code.", "As the Fermi level rises through the gap, the defect's charge goes from +1 to 0, then −1. (+1/0) lies 2.75 eV above the valence-band top and 1.02 eV below the conduction-band bottom. (0/−1) lies 2.96 eV above the valence-band top and 0.81 eV below the conduction-band bottom.", "Counting from the valence-band top, the study from r²SCAN's energies, in the same gap, has (+1/0) at 2.69 eV; (0/−1) at 3.00 eV.", "At a charge of +1, it has 1 B at 1.87 Å, where S had 2 B at 1.90 Å (of which 1 B is now 2.62 Å away). At a charge of 0, with one unpaired electron and 54% of the atoms' spin on one B, it has 1 B at 1.87 Å, where S had 2 B at 1.90 Å (of which 1 B is now 3.20 Å away), and one B atom has moved 1.1 Å away from the defect's site. At a charge of −1, it has 1 B at 1.87 Å, where S had 2 B at 1.90 Å (of which 1 B is now 3.50 Å away), and one B atom has moved 1.4 Å away from the defect's site.", "The charge 0 is stable by only 0.10 eV, which is within this method's error, so it may not be stable at all. HSE06 often makes so wide a gap too narrow, by a few tenths of an eV or, in the widest, by over 2 eV, so levels may lie further from one edge or both than is given, and one just inside the true gap may be missed."], "on_the_method": {"known_error": "Twenty donors' levels were 0.13 eV from measured ones on average, but the eight deeper than 0.1 eV were 0.3 off and the worst 1.2."}}, "run_times": {"this_property": ["Our DFT code, r²SCAN single point (24 atoms, 36 k-points): 22 s on 4 vCPUs (Intel Xeon).", "Our DFT code, HSE06 single point with band energies (24 atoms, 18 k-points, bands at 6 k-points): 99 s on 16 vCPUs (AMD EPYC).", "Our DFT code, r²SCAN single point with band energies (24 atoms, 64 k-points, bands at 4 k-points): 52 s on 4 vCPUs (Intel Xeon).", "Our DFT code, r²SCAN DFPT Γ-point phonons, permittivity and Born charges with their ground state (24 atoms, 36 k-points, further k-points of its own for the field's response): 71 s on 16 vCPUs (AMD EPYC).", "Our DFT code, r²SCAN DFPT Γ-point phonons with their ground state (24 atoms, 100 k-points): 90 s on 16 vCPUs (AMD EPYC).", "pydefect, finite-size charge corrections, 15 runs: 2 to 4 s each on 4 vCPUs (AMD EPYC), summing to 46 s.", "Its runs, timed or not, include those on the perfect crystal, and the semilocal search for the defect's structures."]}}